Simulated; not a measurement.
{"formula": "HgTl2Pb2", "space_group": "I4/mmm", "property": "plasma frequency and Fermi velocity", "method": {"name": "r²SCAN", "program": "The DFT code and BoltzTraP2 26.3.1", "known_error": "In our tests on 28 metals, its plasma frequencies missed the measured ones by 13% in the median and were mostly too high, most of all in the magnets Fe and FeSn, at 1.7 and 2.6 times the measured."}, "notes": ["BoltzTraP2 interpolated the bands from 335 irreducible k-points. The sums over the Fermi surface are at 300 K, without spin–orbit coupling. The plasma frequency is Drude's, unscreened. All electrons are taken to have one mean free path λ, which isn't calculated. Correlations that make electrons heavier are left out."], "values": {"plasma_frequency_eV": 6.73, "rms_fermi_velocity_1e5_m_per_s": 11.4, "resistivity_times_mean_free_path_1e-16_ohm_m2": 13.2, "lowest_plasma_frequency_eV": 6.56, "highest_plasma_frequency_eV": 6.82, "resistivity_times_mean_free_path_along_best_axis_1e-16_ohm_m2": 12.6, "resistivity_times_mean_free_path_along_worst_axis_1e-16_ohm_m2": 14.7}, "structure": {"cell": {"a": 3.586, "c": 23.221}, "sites": [["Hg", "2a", 0, 0, 0], ["Tl", "4e", 0, 0, 0.4059], ["Pb", "4e", 0, 0, 0.2013]], "relaxed_in": "r²SCAN", "starting_structure": "a calculated one from the Alexandria database"}, "ground_state": {"method": "r²SCAN", "program": "dft", "energy_above_hull_meV_per_atom": 8, "magnetic_order": "none"}, "notes_on_the_results": {"notes": ["The plasma frequency is 6.82 eV in the ab plane and 6.56 along c, with a root mean square of 6.73. On their own k-mesh, these sums have 0.40 states per eV and atom at the Fermi level.", "The resistivity times λ is 12.6 × 10⁻¹⁶ Ω m² in the ab plane and 14.7 along c, with a harmonic mean of 13.2."]}, "run_times": {"this_property": ["r²SCAN single point with band energies, 2 runs (5 atoms, 288 k-points): 7 s (bands at 63 k-points) and 12 s (bands at 157 k-points) on 4 vCPUs (AMD EPYC).", "r²SCAN single point with band energies, 3 runs (5 atoms, 288 k-points): from 5 s (bands at 335 k-points) to 7 s (bands at 320 k-points) on 16 vCPUs (AMD EPYC), summing to 18 s.", "BoltzTraP2, band interpolation and Boltzmann transport, 3 runs (5 atoms, 7 bands): from 13 s (157 irreducible k-points) to 23 s (63 irreducible k-points) on 4 vCPUs (AMD EPYC), summing to 49 s.", "Together these used 9.3 vCPU-minutes."]}}